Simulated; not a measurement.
{"formula": "BiVO4", "space_group": "Pbcn", "property": "point defect", "of": {"defect": "interstitial H"}, "method": {"name": "HSE06 supercell at one k-point, with the atoms held where r²SCAN left them after a search in PBEsol, and corrected for its size", "program": "VASP 6.6.1, with our DFT code for the band gap and the permittivities, and pydefect 0.10.1 for the correction", "known_error": "This sort of defect wasn't checked systematically, but donors' levels deeper than 0.1 eV were 0.3 eV from measured ones on average, and anion vacancies' 0.5 eV."}, "notes": ["Only its likeliest places were calculated, so a lower one may have been missed. Only the nearest neighbours are listed, so longer bonds may be left out.", "In such a compound of Bi and V, HSE06's gap may be too wide as well as too narrow, and the levels' depths err with it.", "The remaining notes are on the crystal's structure and ground state.", "A real form can lie above another if it is made at high pressure or temperature. DFT can also misrank two forms, as r²SCAN puts rutile above anatase, and hcp Co above bcc.", "With spin–orbit coupling a gap in r²SCAN is usually too narrow, so it needn't be nearer the real one than the gap without."], "caution": "Some of these results are doubtful; see the notes after them.", "structure": {"cell": {"a": 5.023, "b": 11.979, "c": 5.307}, "sites": [["Bi", "4c", 0, 0.1148, 0.25], ["V", "4c", 0, 0.3935, 0.25], ["O", "8d", 0.1467, 0.3076, 0.0436], ["O", "8d", 0.2442, 0.0343, 0.9154]], "relaxed_in": "r²SCAN", "starting_structure": "a measured one from the Crystallography Open Database"}, "values": {"host_band_gap_eV": 3.73, "stable_charges": [1, 0], "transition_levels": [{"charges": "+1/0", "above_valence_band_eV": 2.24, "below_conduction_band_eV": 1.49}]}, "ground_state": {"method": "r²SCAN", "program": "our DFT code", "energy_above_hull_meV_per_atom": 8, "magnetic_order": "none"}, "notes_on_the_results": {"notes": ["Charges from +1 to −1 were calculated, in a supercell of 96 atoms whose images lie 10.6 Å apart. There, at one mean-value k-point, away from Γ, VASP relaxed twelve defect structures with PBEsol, and then, with r²SCAN, the best at each charge that the defect held. A relaxation stops, often at its first step in the second functional, once it is predicted to gain under 4 meV more in the first or 8 meV in the second, and that gain is counted. One that runs out of steps may have up to 50 meV left. The size correction (after Kumagai and Oba) uses a static permittivity taken as 34 to 189 by axis. In our DFT code's perturbation theory with r²SCAN a polar vibration is too near zero in frequency to fix the permittivity, and that vibration is taken as real and very soft.", "VASP then ran HSE06 on two of the defect's structures and on the perfect cell, with the atoms held. Those are the states that were stable in r²SCAN or might become so, and the hybrid hasn't tested any other charge. The valence-band top is the perfect cell's highest level, moved by r²SCAN's step from its k-point to the true top, and the gap of 3.7 eV is HSE06's by our DFT code. These values leave out spin–orbit coupling, which narrows the ground state's gap by 0.16 eV.", "As the Fermi level rises through the gap, the defect's charge goes from +1 to 0. (+1/0) lies 2.24 eV above the valence-band top and 1.49 eV below the conduction-band bottom. No negative state was found to be stable in the gap.", "Counting from the valence-band top, the study from r²SCAN's energies, in the same gap, has (+1/0) at 2.63 eV.", "At a charge of +1, it has 1 O at 0.99 Å. At a charge of 0, with one unpaired electron and 89% of the atoms' spin on one V, it has 1 O at 0.98 Å.", "The remaining notes are on the crystal's structure and ground state.", "The crystal lies 8 meV per atom above another structure of this formula, one from the Materials Project in space group I4_1/a.", "Without spin–orbit coupling, a wide gap in r²SCAN of an oxide of Bi is typically within about 10% of the measured edge of absorption."]}, "run_times": {"this_property": ["Our DFT code, r²SCAN single point (24 atoms, 32 k-points): 13 s on 4 vCPUs (Intel Xeon 6975P-C).", "Our DFT code, HSE06 single point with band energies (24 atoms, 36 k-points, bands at 6 k-points): 3.5 min on 16 vCPUs (AMD EPYC).", "Our DFT code, r²SCAN single point with band energies (24 atoms, 64 k-points, bands at 4 k-points): 14 s on 4 vCPUs (AMD EPYC 9R45).", "Our DFT code, r²SCAN DFPT Γ-point phonons, permittivity and Born charges with their ground state (24 atoms, 48 k-points, further k-points of its own for the field's response): 6.5 min on 16 vCPUs (Intel Xeon).", "Our DFT code, r²SCAN DFPT Γ-point phonons with their ground state (24 atoms, 192 k-points): 4.4 min on 16 vCPUs (Intel Xeon).", "pydefect, finite-size charge corrections, 13 runs: 2 to 3 s each on 4 vCPUs, summing to 34 s.", "Its runs, timed or not, include those on the perfect crystal, and the semilocal search for the defect's structures."]}}